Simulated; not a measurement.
{"formula": "K3Ag2Cl7", "space_group": "I4/mmm", "property": "relaxed structure and formation energy", "method": {"name": "r²SCAN+rVV10", "program": "dft"}, "notes": ["A learned potential took the relaxation's first steps, and DFT finished it. No distortion of lower symmetry was looked for, except any that an order of spins or orbitals brings, so the crystal may be unstable against one.", "The hull is built from a list of measured and predicted phases of these elements, in the same method. Most of those were relaxed by a learned potential and then loosely by DFT, which in a few left the potential's cell as it was.", "In our tests the cohesive energies of 22 transition metals missed by 0.4 eV per atom on average, and a compound carries its elements' errors in proportion.", "The states at the Fermi level are averaged over about 0.1 eV.", "A label such as K1 counts that element's sites, in the structure's order.", "The formation energy is relative to bcc K, fcc Ag and Cl₂ molecules.", "Our list of phases has no other structure of this formula, so none was compared."], "caution": "Some of these results are doubtful; see the notes after them.", "structure": {"cell": {"a": 5.019, "c": 25.287}, "sites": [["K", "2a", 0, 0, 0], ["K", "4e", 0, 0, 0.1795], ["Ag", "4e", 0, 0, 0.4006], ["Cl", "2b", 0, 0, 0.5], ["Cl", "4e", 0, 0, 0.3004], ["Cl", "8g", 0, 0.5, 0.0949]], "relaxed_in": "r²SCAN+rVV10", "before_relaxation": {"source": "a calculated one from the Alexandria database", "space_group": "I4/mmm", "cell": {"a": 5.151, "c": 25.589}, "sites": [["K", "2a", 0, 0, 0], ["K", "4e", 0, 0, 0.1792], ["Ag", "4e", 0, 0, 0.4008], ["Cl", "2b", 0, 0, 0.5], ["Cl", "4e", 0, 0, 0.3012], ["Cl", "8g", 0, 0.5, 0.095]]}}, "values": {"formation_energy_eV_per_atom": -1.477, "energy_above_hull_meV_per_atom": 9, "cohesive_energy_eV_per_atom": 3.0, "band_gap_eV": 0.0, "states_at_fermi_level_per_eV_per_atom": 0.17, "unenhanced_sommerfeld_coefficient_mJ_per_K2_per_mol_of_atoms": 0.4, "density_g_per_cm3": 3.03, "volume_Å3_per_atom": 26.54, "magnetic_order": "none", "dimensions_of_bonding": 3, "is_polar": false, "nearest_neighbours_Å": {"Ag–Cl": 2.51, "K–Cl": 3.06}, "neighbours": {"K1": "12 Cl (8 at 3.47 and 4 at 3.55 Å) [KCl₁₂ cuboctahedron]", "K2": "9 Cl (1 at 3.06, 4 at 3.30 and 4 at 3.59 Å)", "Ag": "6 Cl (5 at 2.51 and 1 at 2.53 Å) [AgCl₆ octahedron]", "Cl1": "2 Ag at 2.51 Å (180° apart) and 4 K at 3.55 Å", "Cl2": "1 Ag at 2.53 Å and 5 K (1 at 3.06 and 4 at 3.59 Å)", "Cl3": "2 Ag at 2.51 Å (175° apart) and 4 K (2 at 3.30 and 2 at 3.47 Å)"}, "lowest_mixture_of_other_formulas": [{"formula": "KAgCl3", "space_group": "Pnma", "share_of_atoms": 0.833, "formation_energy_eV_per_atom": -1.326, "structure_is_from": "Alexandria"}, {"formula": "KCl", "space_group": "Fm-3m", "share_of_atoms": 0.167, "formation_energy_eV_per_atom": -2.288, "structure_is_from": "the Materials Project"}], "energy_above_that_mixture_meV_per_atom": 9}, "notes_on_the_results": {"notes": ["Through its 6 Cl, Ag shares corners with 5 Ag (Ag–Cl–Ag 175 to 180°). That count leaves out K.", "The relaxed crystal is itself among the listed phases, one from Alexandria.", "No lower state came from starting with parallel or opposed spins.", "By the formula's charges, there are holes on its Ag or its anions, which r²SCAN+rVV10 may spread too far. So the real crystal may have moments or a gap, as most other salts with such holes do in our calculations."], "on_the_method": {"known_error": "On compounds with a large volume per atom in our tests, it missed measured formation enthalpies by 0.06 eV per atom and volumes by 1.7% on average. Its competing phases and elements may have used any of our builds. Put on one zero, their energies agreed within 0.13 meV per atom in nine of ten, but about one magnetic run in fifty ended in another state."}}, "run_times": {"relaxation_and_ground_state": ["The learned potential PET-MAD, first guess at the structure, which DFT may not use (12 atoms): 12 s on 4 vCPUs (AMD EPYC).", "r²SCAN+rVV10 single point, 8 runs (12 atoms): from 15 s (72 k-points, light settings) to 32 s (64 k-points, spin-polarised, light settings) on 4 vCPUs (Intel Xeon), summing to 2.9 min.", "r²SCAN+rVV10 single point, 9 runs: from 5 s (12 atoms, 288 k-points) to 21 s (24 atoms, 32 k-points, spin-polarised, light settings) on 16 vCPUs, summing to 2.1 min.", "r²SCAN+rVV10 relaxation (12 atoms, 128 k-points, 5 steps): 13 s on 16 vCPUs (Intel Xeon).", "r²SCAN+rVV10 single point with band energies (12 atoms, 128 k-points, bands at 91 k-points): 10 s on 16 vCPUs (AMD EPYC).", "Together these used 52 vCPU-minutes."]}}